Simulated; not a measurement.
{"formula": "C16H16Au2Cl4CuN10", "space_group": "C2/m", "property": "Bader charges", "method": {"name": "r²SCAN+rVV10, with Bader's analysis of the density", "program": "our DFT code", "known_error": "In our tests on over 100 crystals, our DFT code's and VASP's mean charges of an element differed by 0.01 e in the median, and by about 0.3 e at most, in perchlorates, where our DFT code's match a calculation with all the electrons."}, "notes": ["Sites are numbered by element in the order of the structure's list, and are given only where an element's atoms differ by 0.05 e or more.", "A Bader charge is not an oxidation state: in a salt it's usually smaller, and in an alloy it also counts how the atoms share the space.", "Our own script averages the atoms' charges, and gives any maximum of the density on a bond between two like atoms of a non-metal or metalloid to those atoms.", "The values leave out spin–orbit coupling.", "The remaining notes are on the crystal's structure and ground state.", "Without a U, the gap in r²SCAN+rVV10 of a compound with moments on an open d shell can be several times too narrow.", "r²SCAN+rVV10 can choose the wrong magnetic order, or give one to a crystal that really has none."], "structure": {"cell": {"a": 18.907, "b": 6.727, "c": 13.49, "beta": 131.52}, "sites": [["Cu", "2a", 0, 0, 0], ["Au", "4i", 0.3, 0, 0.4861], ["C", "4i", 0.0144, 0, 0.6609], ["C", "4i", 0.1128, 0, 0.7243], ["C", "4i", 0.1745, 0, 0.302], ["C", "4i", 0.1989, 0, 0.0325], ["C", "4i", 0.2959, 0, 0.0904], ["C", "4i", 0.4246, 0, 0.668], ["C", "8j", 0.0809, 0.3972, 0.0711], ["N", "4g", 0, 0.2964, 0], ["N", "4i", 0.1036, 0, 0.1939], ["N", "4i", 0.121, 0, 0.9854], ["N", "4i", 0.1919, 0, 0.7769], ["N", "4i", 0.4973, 0, 0.775], ["H", "4i", 0.0309, 0, 0.4465], ["H", "4i", 0.299, 0, 0.0125], ["H", "8j", 0.0011, 0.1319, 0.3092], ["H", "8j", 0.1465, 0.3156, 0.1289], ["H", "8j", 0.1682, 0.3687, 0.8476], ["Cl", "4i", 0.2292, 0, 0.5747], ["Cl", "4i", 0.3746, 0, 0.4038]], "relaxed_in": "r²SCAN+rVV10", "starting_structure": "a measured one from the Crystallography Open Database"}, "values": {"mean_charges_e": {"Cu": 1.25, "Au": 0.84, "C": 0.63, "N": -1.34, "H": 0.12, "Cl": -0.38}, "charges_of_unlike_sites_e": {"C1": 0.06, "C2": 0.94, "C3": 0.96, "C4": 0.96, "C5": 0.07, "C6": 0.89, "C7": 0.59, "N1": -1.3, "N2": -1.4, "N3": -1.36, "N4": -1.33, "N5": -1.33, "H1": 0.09, "H2": 0.12, "H3": 0.11, "H4": 0.14, "H5": 0.11}, "mean_basin_volumes_Å3": {"Cu": 9.3, "Au": 19.9, "C": 10.4, "N": 19.4, "H": 6.3, "Cl": 32.2}}, "ground_state": {"method": "r²SCAN+rVV10", "program": "our DFT code", "energy_above_hull_meV_per_atom": 392, "magnetic_order": "antiferromagnetic"}, "run_times": {"this_property": ["Our DFT code, r²SCAN+rVV10 single point with Bader charges (98 atoms, 36 k-points, spin-polarised): 3.3 min on 16 vCPUs (AMD EPYC)."]}}